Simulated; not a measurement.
{"formula": "ScTiPd4", "space_group": "Cmcm", "property": "relaxed structure and formation energy", "method": {"name": "r²SCAN", "program": "dft", "known_error": "On alloys and other crystals with few anions or none in our tests, it missed measured formation enthalpies by 0.05 eV per atom and volumes by 1.5% on average. Its competing phases and elements may have used any of our builds. Put on one zero, their energies agreed within 0.13 meV per atom in nine of ten, but about one magnetic run in fifty ended in another state."}, "notes": ["A learned potential took the relaxation's first steps, and DFT finished it. No distortion of lower symmetry was looked for, except any that an order of spins or orbitals brings, so the crystal may be unstable against one.", "The hull is built from a list of measured and predicted phases of these elements, in the same method. Most of those were relaxed by a learned potential and then loosely by DFT, which in a few left the potential's cell as it was.", "In our tests the cohesive energies of 22 transition metals missed by 0.4 eV per atom on average, and a compound carries its elements' errors in proportion.", "The states at the Fermi level are averaged over about 0.1 eV.", "A label such as Pd1 counts that element's sites, in the structure's order.", "The formation energy is relative to hcp Sc (ferromagnetic in r²SCAN, unlike the real metal; the moments lower that metal by about 40 meV per Sc atom), ω-Ti (lower in r²SCAN than its usual form) and fcc Pd (ferromagnetic in r²SCAN, unlike the real metal; the moments lower that metal by about 10 meV per Pd atom).", "Our list of phases has no other structure of this formula, so none was compared."], "values": {"formation_energy_eV_per_atom": -0.735, "energy_above_hull_meV_per_atom": 45, "cohesive_energy_eV_per_atom": 4.92, "band_gap_eV": 0.0, "states_at_fermi_level_per_eV_per_atom": 0.54, "unenhanced_sommerfeld_coefficient_mJ_per_K2_per_mol_of_atoms": 1.27, "density_g_per_cm3": 9.11, "volume_Å3_per_atom": 15.75, "magnetic_order": "none", "dimensions_of_bonding": 3, "is_polar": false, "nearest_neighbours_Å": {"Ti–Pd": 2.61, "Sc–Pd": 2.72, "Pd–Pd": 2.73}, "neighbours": {"Sc": "10 Pd (4 at 2.72, 4 at 2.80 and 2 at 2.94 Å) and 2 Ti at 3.23 Å", "Ti": "10 Pd at 2.61 to 2.81 Å and 2 Sc at 3.23 Å", "Pd1": "6 Pd (2 at 2.73 and 4 at 2.81 Å), 4 Ti at 2.79 Å and 2 Sc at 2.94 Å [cuboctahedron]", "Pd2": "2 Ti at 2.67 Å, 8 Pd (2 at 2.73, 2 at 2.85 and 4 at 2.86 Å) and 2 Sc at 2.80 Å [cuboctahedron]", "Pd3": "2 Ti at 2.61 and 2.81 Å, 3 Sc (2 at 2.72 and 1 at 2.80 Å) and 7 Pd at 2.81 to 3.06 Å [cuboctahedron]"}, "shortest_distances_of_other_pairs_Å": {"Ti–Ti": 3.81}, "lowest_mixture_of_other_formulas": [{"formula": "Sc2Pd5", "space_group": "Pnma", "share_of_atoms": 0.467, "formation_energy_eV_per_atom": -0.899, "structure_is_by_analogy": true}, {"formula": "Ti3Pd5", "space_group": "P4/mmm", "share_of_atoms": 0.4, "formation_energy_eV_per_atom": -0.63, "structure_is_from": "the Materials Project"}, {"formula": "Sc2TiPd5", "space_group": "Pbam", "share_of_atoms": 0.133, "formation_energy_eV_per_atom": -0.814, "structure_is_by_analogy": true}], "energy_above_that_mixture_meV_per_atom": 45}, "structure": {"cell": {"a": 4.084, "b": 12.259, "c": 7.551}, "sites": [["Sc", "4c", 0, 0.1836, 0.25], ["Ti", "4c", 0, 0.4796, 0.25], ["Pd", "4a", 0, 0, 0], ["Pd", "4c", 0, 0.8395, 0.25], ["Pd", "8f", 0, 0.3426, 0.5154]], "relaxed_in": "r²SCAN", "before_relaxation": {"source": "a calculated one from the Alexandria database", "space_group": "Cmcm", "cell": {"a": 4.094, "b": 12.315, "c": 7.671}, "sites": [["Sc", "4c", 0, 0.1829, 0.25], ["Ti", "4c", 0, 0.4803, 0.25], ["Pd", "4a", 0, 0, 0], ["Pd", "4c", 0, 0.8397, 0.25], ["Pd", "8f", 0, 0.3421, 0.5147]]}}, "notes_on_the_results": {"notes": ["No lower state came from starting with parallel or opposed spins."]}, "run_times": {"relaxation_and_ground_state": ["The learned potential PET-MAD, first guess at the structure, which DFT may not use (12 atoms): 11 s on 4 vCPUs (AMD EPYC).", "r²SCAN single point, 7 runs (12 atoms): from 18 s (192 k-points, light settings) to 60 s (162 k-points, spin-polarised, light settings) on 4 vCPUs (Intel Xeon), summing to 4.3 min.", "r²SCAN single point, 5 runs: from 13 s (12 atoms, 480 k-points) to 53 s (24 atoms, 96 k-points, spin-polarised, light settings) on 16 vCPUs (Intel Xeon), summing to 2.9 min.", "r²SCAN relaxation, 2 runs (12 atoms): 15 s (216 k-points, 5 steps) and 21 s (480 k-points, 4 steps) on 16 vCPUs (Intel Xeon).", "r²SCAN single point with band energies (12 atoms, 240 k-points, bands at 217 k-points): 28 s on 16 vCPUs (Intel Xeon).", "Together these used 81 vCPU-minutes."]}}